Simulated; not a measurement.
{"material": "Ca₂N on Si(001)", "family": "metallic compounds on silicon and germanium", "design": {"semiconductor": "Si", "face": "(001)", "contact": "Ca2N"}, "name": "Ca₂N on Si(001)", "semiconductor": "Si", "semiconductor_face": "(001)", "contact": "Ca2N", "contact_structure": "relaxed from COD 2200084", "contact_space_group": "R-3m", "spin": "none, so any magnetic order is left out", "terminating_element": null, "segregated_element": null, "method": "Periodic cells of alternating semiconductor and contact, each with two interfaces and its own orientation of the contact, which takes the strain. The learned potential PET-MAD chose each cell's endings and arrangement. Our DFT code then relaxed all but the semiconductor's middle in r²SCAN (PAW, 480 eV). A barrier joins r²SCAN's Fermi level to the bulk's HSE06 band edges through the electrostatic potential in that middle, with spin–orbit coupling in the valence edge. It and the interface energy are means of the cell's two interfaces. The interface energy is against the bulk semiconductor and the strained contact, whose strain energy is the learned potential's, at the chemical potentials given, which are in the middle of any range that is left free, and against the pure element for any added atoms. That with no reservoir has each cell at the potentials that favour it least, of those that the two crystals allow. A relaxation has settled once its forces are under 0.12 eV/Å and the next step promises under 0.03 eV, or once they are under 0.35 eV/Å and two steps have gained under 0.03 eV.", "check_against_measurements": {"summary": "This method failed its comparison with measurements on such contacts. Against published barriers of 12 compound contacts on Si and Ge, half of them sputtered nitrides and most with one reading, it was 0.30 eV off (root mean square). The difference between two contacts was 0.36 eV off, which is worse than the 0.26 eV of predicting none, and had the right sign in only 7 of 18 pairs that differ by 0.2 eV or more. Three of the nitrides, including the worst miss, had an amorphous layer at the interface, which the calculation lacks, but it fails without them too. SiGe and interface energies are unchecked. So these values are this method's, and aren't known to be a real contact's.", "properties": {}}, "notes": ["every interface is clean and at 0 K; the search lets the outer 3 to 4 Å of each crystal mix, which for a reactive metal can take up most or all of the contact, as that may be only 11 Å thick", "the search is short and can miss the lowest arrangement, and the barriers have no image lowering or band bending", "the k-mesh is shifted to leave out the zone's centre, so states at a band's very edge aren't sampled; a negative barrier means that the Fermi level lies in the band, and its size is rough", "VASP supplied the band edges' small steps from the k-mesh to the true extrema, and the spin–orbit shift"], "caution": "Some of these results are doubtful; see the notes after them.", "electron_barrier_eV": 0.24, "hole_barrier_eV": 0.88, "hse06_band_gap_eV": 1.12, "interface_energy_J_per_m2": 0.5, "interface_energy_with_no_reservoir_J_per_m2": 0.86, "values_are": "means over the cells", "cells_without_a_result": 0, "barrier_standard_error_eV": 0.2, "barrier_standard_error_is": "from the difference between a cell's two interfaces", "chemical_potentials_against_the_elements_eV": {"Si": 0.0, "Ca": -0.67, "N": -1.35}, "cells": [{"contact_face": "(01-12)", "contact_strains_percent": [1.8, -4.2], "area_angstrom2": 118.4, "formula": "Ca50N21Si137", "electron_barrier_eV": 0.24, "hole_barrier_eV": 0.88, "interface_energy_J_per_m2": 0.5, "rough_electron_barriers_at_the_semiconductors_upper_and_lower_faces_from_the_field_in_its_middle_eV": [0.43, 0.04], "k_mesh": [4, 2, 1], "largest_force_eV_per_angstrom": 0.079, "relaxation_settled": true, "thickest_mixed_layer_angstrom": 2.6, "contact_atoms": 71, "contact_atoms_over_3.6_angstrom_from_the_semiconductors": 50, "structure_from_the_learned_potential": {"lattice_angstrom": [[7.693, 0.0, 0.0], [0.0, 15.386, 0.0], [3.699, 6.863, 38.04]], "species": ["Ca", "Ca", "Ca", "Ca", "Ca", "Ca", "Ca", "Ca", "Ca", "Ca", "N", "N", "N", "N", "N", "Ca", "Ca", "Ca", "Ca", "Ca", "Si", "Ca", "Ca", "Ca", "Ca", "Si", "Si", "Si", "Si", "Si", "Si", "Si", "Si", "Ca", "Si", "Si", "Si", "Si", "Si", "Si", "Si", "Si", "Si", "Si", "Si", "Si", "Si", "Si", "Si", "Si", "Si", "Si", "Si", "Si", "Si", "Si", "Si", "Si", "Si", "Si", "Si", "Si", "Si", "Si", "Si", "Si", "Si", "Si", "Si", "Si", "Si", "Si", "Si", "Si", "Si", "Si", "Si", "Si", "Si", "Si", "Si", "Si", "Si", "Si", "Si", "Si", "Si", "Si", "Si", "Si", "Si", "Si", "Si", "Si", "Si", "Si", "Si", "Si", "Si", "Si", "Si", "Si", "Si", "Si", "Si", "Si", "Si", "Si", "Si", "Si", "Si", "Si", "Si", "Si", "Si", "Si", "Si", "Si", "Si", "Si", "Si", "Si", "Si", "Si", "Si", "Si", "Si", "Si", "Si", "Si", "Si", "Si", "Si", "Si", "Si", "Si", "Si", "Si", "Si", "Si", "Si", "Si", "Si", "Si", "Si", "Si", "Si", "Si", "Si", "Si", "Si", "Si", "Si", "Si", "Si", "Si", "Si", "Si", "Si", "Si", "Si", "Si", "Ca", "N", "Ca", "Ca", "Ca", "Ca", "Ca", "Ca", "Ca", "Ca", "Ca", "N", "N", "N", "N", "N", "Ca", "Ca", "Ca", "Ca", "Ca", "Ca", "Ca", "Ca", "Ca", "Ca", "N", "N", "N", "N", "N", "Ca", "Ca", "Ca", "Ca", "Ca", "Ca", "Ca", "Ca", "Ca", "Ca", "N", "N", "N", "N", "N"], "cartesian_positions_angstrom": [[-0.088, 1.982, -17.169], [6.115, 5.188, -16.945], [3.361, 11.505, -16.684], [4.765, 8.394, -16.673], [1.763, 14.622, -16.801], [4.998, 14.281, -16.524], [6.579, 11.095, -16.383], [0.242, 7.844, -16.466], [3.225, 2.006, -16.578], [1.605, 4.726, -16.648], [1.196, 2.756, -15.539], [3.459, 0.095, -15.206], [0.086, 5.888, -15.185], [6.52, 9.114, -14.976], [5.161, 12.409, -14.949], [7.277, 3.796, -14.307], [3.307, 13.488, -13.805], [6.241, 7.049, -13.709], [1.896, 1.485, -13.834], [6.973, 13.31, -13.705], [4.337, 3.944, -13.757], [0.944, 9.705, -13.767], [5.133, 10.418, -13.522], [5.034, 0.992, -13.706], [1.994, 5.998, -13.665], [3.308, 7.813, -11.678], [3.019, 11.476, -11.587], [0.604, 15.316, -11.636], [0.821, 3.85, -11.551], [3.174, 3.842, -11.612], [0.513, 11.548, -11.54], [0.726, 7.724, -11.564], [3.18, 15.363, -11.499], [5.838, 3.879, -11.101], [3.73, 5.876, -10.3], [3.63, 13.403, -10.256], [0.063, 13.466, -10.218], [3.68, 9.636, -10.215], [0.212, 1.849, -10.26], [0.253, 5.825, -10.212], [3.718, 1.891, -10.21], [0.116, 9.613, -10.222], [5.698, 13.438, -9.016], [5.748, 9.631, -9.004], [5.809, 5.842, -8.973], [5.811, 1.876, -8.959], [1.872, 13.455, -8.723], [1.902, 9.623, -8.704], [2.012, 5.792, -8.698], [1.943, 1.929, -8.693], [5.793, 3.858, -7.59], [5.758, 11.541, -7.574], [5.757, 15.34, -7.567], [5.775, 7.74, -7.556], [1.919, 15.376, -7.405], [1.901, 11.544, -7.395], [1.935, 7.708, -7.391], [1.946, 3.859, -7.403], [3.868, 11.539, -6.126], [3.869, -0.001, -6.12], [3.898, 3.846, -6.127], [3.883, 7.696, -6.113], [-0.049, 11.54, -6.119], [-0.035, -0.003, -6.124], [-0.014, 3.853, -6.128], [-0.022, 7.693, -6.117], [3.846, 13.462, -4.76], [3.846, 1.923, -4.76], [3.846, 5.77, -4.76], [3.846, 9.616, -4.76], [0.0, 13.462, -4.76], [0.0, 1.923, -4.76], [0.0, 5.77, -4.76], [0.0, 9.616, -4.76], [5.77, 9.616, -3.4], [5.77, 13.462, -3.4], [5.77, 1.923, -3.4], [5.77, 5.77, -3.4], [1.923, 9.616, -3.4], [1.923, 13.462, -3.4], [1.923, 1.923, -3.4], [1.923, 5.77, -3.4], [5.77, 11.539, -2.04], [5.77, 15.386, -2.04], [5.77, 3.846, -2.04], [5.77, 7.693, -2.04], [1.923, 11.539, -2.04], [1.923, 15.386, -2.04], [1.923, 3.846, -2.04], [1.923, 7.693, -2.04], [0.0, 7.693, -0.68], [0.0, 11.539, -0.68], [0.0, 0.0, -0.68], [0.0, 3.846, -0.68], [3.846, 7.693, -0.68], [3.846, 11.539, -0.68], [3.846, 0.0, -0.68], [3.846, 3.846, -0.68], [0.0, 9.616, 0.68], [0.0, 13.462, 0.68], [0.0, 1.923, 0.68], [0.0, 5.77, 0.68], [3.846, 9.616, 0.68], [3.846, 13.462, 0.68], [3.846, 1.923, 0.68], [3.846, 5.77, 0.68], [1.923, 5.77, 2.04], [1.923, 9.616, 2.04], [1.923, 13.462, 2.04], [1.923, 1.923, 2.04], [5.77, 5.77, 2.04], [5.77, 9.616, 2.04], [5.77, 13.462, 2.04], [5.77, 1.923, 2.04], [1.923, 7.693, 3.4], [1.923, 11.539, 3.4], [1.923, 15.386, 3.4], [1.923, 3.846, 3.4], [5.77, 7.693, 3.4], [5.77, 11.539, 3.4], [5.77, 15.386, 3.4], [5.77, 3.846, 3.4], [3.846, 3.846, 4.76], [3.846, 7.693, 4.76], [3.846, 11.539, 4.76], [3.846, 0.0, 4.76], [0.0, 3.846, 4.76], [0.0, 7.693, 4.76], [0.0, 11.539, 4.76], [0.0, 0.0, 4.76], [3.828, 5.77, 6.061], [3.856, 9.607, 6.174], [3.853, 13.461, 6.057], [3.829, 1.918, 6.218], [7.669, 5.765, 6.036], [7.711, 9.629, 6.183], [7.713, 13.463, 6.087], [-0.014, 1.924, 6.203], [1.881, 5.758, 7.338], [5.764, 13.461, 7.376], [5.762, 5.757, 7.352], [1.962, 13.447, 7.403], [5.782, 9.618, 7.575], [1.949, 9.625, 7.597], [1.89, 1.903, 7.648], [5.761, 1.92, 7.642], [5.788, 7.582, 8.805], [1.868, 3.984, 8.851], [1.853, 7.572, 8.808], [5.828, 11.638, 8.837], [5.707, 15.237, 8.894], [2.096, 11.633, 8.895], [1.866, 15.222, 8.914], [5.749, 3.99, 8.89], [3.822, 7.098, 10.009], [3.781, 4.604, 10.111], [0.098, 12.014, 10.098], [7.635, 14.503, 10.156], [7.647, 7.028, 10.202], [4.026, 12.17, 10.288], [-0.019, 4.512, 10.214], [3.749, 14.896, 10.322], [5.963, 0.832, 11.835], [3.7, 0.427, 11.786], [0.233, 9.404, 12.17], [2.092, 6.166, 12.191], [3.624, 2.786, 12.488], [5.438, 5.907, 12.315], [6.297, 12.759, 12.442], [2.082, 12.148, 12.377], [3.859, 9.14, 12.34], [1.376, 15.357, 12.633], [7.491, 3.28, 12.967], [2.017, 10.083, 13.546], [5.386, 3.883, 13.747], [3.767, 7.045, 13.72], [7.268, 1.133, 13.82], [0.77, 13.363, 13.864], [3.81, 5.099, 15.102], [2.148, 8.179, 15.029], [5.506, 2.084, 15.254], [0.569, 11.354, 15.115], [6.98, 14.581, 15.192], [5.381, 7.914, 15.339], [2.4, 14.07, 15.574], [1.05, 1.857, 15.693], [3.782, 10.986, 15.357], [7.062, 4.935, 15.616], [2.215, 12.109, 16.77], [3.754, 9.036, 16.665], [0.836, 15.254, 16.939], [7.036, 2.952, 16.928], [5.397, 5.952, 16.784], [5.407, 4.063, 18.278], [6.959, 1.01, 18.328], [3.79, 7.064, 18.057], [2.142, 10.139, 18.059], [0.662, 13.275, 18.219], [5.374, 9.854, 18.336], [7.036, 6.828, 18.47], [3.849, 12.904, 18.45], [2.451, 0.624, 18.626], [0.955, 3.764, 18.611], [2.275, 14.046, 19.914], [3.711, 10.953, 19.686], [0.904, 1.811, 20.012], [7.045, 4.881, 19.933], [5.396, 7.901, 19.666]]}, "structure_relaxed_in_r2scan": {"lattice_angstrom": [[7.693, 0.0, 0.0], [0.0, 15.386, 0.0], [3.704, 6.87, 38.09]], "species": ["Ca", "Ca", "Ca", "Ca", "Ca", "Ca", "Ca", "Ca", "Ca", "Ca", "N", "N", "N", "N", "N", "Ca", "Ca", "Ca", "Ca", "Ca", "Si", "Ca", "Ca", "Ca", "Ca", "Si", "Si", "Si", "Si", "Si", "Si", "Si", "Si", "Ca", "Si", "Si", "Si", "Si", "Si", "Si", "Si", "Si", "Si", "Si", "Si", "Si", "Si", "Si", "Si", "Si", "Si", "Si", "Si", "Si", "Si", "Si", "Si", "Si", "Si", "Si", "Si", "Si", "Si", "Si", "Si", "Si", "Si", "Si", "Si", "Si", "Si", "Si", "Si", "Si", "Si", "Si", "Si", "Si", "Si", "Si", "Si", "Si", "Si", "Si", "Si", "Si", "Si", "Si", "Si", "Si", "Si", "Si", "Si", "Si", "Si", "Si", "Si", "Si", "Si", "Si", "Si", "Si", "Si", "Si", "Si", "Si", "Si", "Si", "Si", "Si", "Si", "Si", "Si", "Si", "Si", "Si", "Si", "Si", "Si", "Si", "Si", "Si", "Si", "Si", "Si", "Si", "Si", "Si", "Si", "Si", "Si", "Si", "Si", "Si", "Si", "Si", "Si", "Si", "Si", "Si", "Si", "Si", "Si", "Si", "Si", "Si", "Si", "Si", "Si", "Si", "Si", "Si", "Si", "Si", "Si", "Si", "Si", "Si", "Si", "Si", "Si", "Si", "Ca", "N", "Ca", "Ca", "Ca", "Ca", "Ca", "Ca", "Ca", "Ca", "Ca", "N", "N", "N", "N", "N", "Ca", "Ca", "Ca", "Ca", "Ca", "Ca", "Ca", "Ca", "Ca", "Ca", "N", "N", "N", "N", "N", "Ca", "Ca", "Ca", "Ca", "Ca", "Ca", "Ca", "Ca", "Ca", "Ca", "N", "N", "N", "N", "N"], "cartesian_positions_angstrom": [[-0.081, 1.99, -17.189], [6.117, 5.189, -16.997], [3.29, 11.481, -16.742], [4.77, 8.391, -16.732], [1.735, 14.6, -16.838], [4.984, 14.271, -16.565], [6.583, 11.109, -16.431], [0.272, 7.855, -16.52], [3.232, 1.996, -16.614], [1.607, 4.73, -16.697], [1.218, 2.771, -15.555], [3.437, 0.07, -15.223], [0.109, 5.904, -15.206], [6.55, 9.13, -14.986], [5.174, 12.409, -14.938], [7.304, 3.806, -14.33], [3.3, 13.466, -13.858], [6.285, 7.047, -13.767], [1.894, 1.466, -13.876], [7.008, 13.27, -13.76], [4.348, 3.935, -13.732], [0.904, 9.732, -13.803], [5.064, 10.393, -13.593], [5.038, 0.975, -13.788], [2.038, 6.042, -13.749], [3.31, 7.784, -11.646], [3.019, 11.49, -11.577], [0.598, 15.327, -11.601], [0.83, 3.85, -11.549], [3.16, 3.854, -11.623], [0.526, 11.55, -11.516], [0.745, 7.716, -11.555], [3.17, 15.364, -11.5], [5.832, 3.872, -11.111], [3.719, 5.863, -10.264], [3.627, 13.409, -10.253], [0.068, 13.468, -10.212], [3.681, 9.64, -10.228], [0.208, 1.855, -10.238], [0.244, 5.825, -10.214], [3.704, 1.889, -10.217], [0.126, 9.606, -10.224], [5.698, 13.442, -9.013], [5.751, 9.631, -9.01], [5.805, 5.842, -8.952], [5.804, 1.871, -8.942], [1.875, 13.45, -8.72], [1.909, 9.619, -8.712], [1.993, 5.781, -8.692], [1.944, 1.93, -8.69], [5.792, 3.855, -7.584], [5.756, 11.539, -7.582], [5.753, 15.334, -7.563], [5.771, 7.748, -7.558], [1.92, 15.374, -7.403], [1.904, 11.538, -7.392], [1.93, 7.706, -7.39], [1.94, 3.855, -7.392], [3.872, 11.539, -6.127], [3.868, -0.001, -6.117], [3.898, 3.846, -6.127], [3.881, 7.694, -6.114], [-0.052, 11.539, -6.122], [-0.037, -0.002, -6.124], [-0.02, 3.851, -6.125], [-0.028, 7.694, -6.118], [3.846, 13.462, -4.76], [3.846, 1.923, -4.76], [3.846, 5.77, -4.76], [3.846, 9.616, -4.76], [0.0, 13.462, -4.76], [0.0, 1.923, -4.76], [0.0, 5.77, -4.76], [0.0, 9.616, -4.76], [5.77, 9.616, -3.4], [5.77, 13.462, -3.4], [5.77, 1.923, -3.4], [5.77, 5.77, -3.4], [1.923, 9.616, -3.4], [1.923, 13.462, -3.4], [1.923, 1.923, -3.4], [1.923, 5.77, -3.4], [5.77, 11.539, -2.04], [5.77, 15.386, -2.04], [5.77, 3.846, -2.04], [5.77, 7.693, -2.04], [1.923, 11.539, -2.04], [1.923, 15.386, -2.04], [1.923, 3.846, -2.04], [1.923, 7.693, -2.04], [0.0, 7.693, -0.68], [0.0, 11.539, -0.68], [0.0, 0.0, -0.68], [0.0, 3.846, -0.68], [3.846, 7.693, -0.68], [3.846, 11.539, -0.68], [3.846, 0.0, -0.68], [3.846, 3.846, -0.68], [0.0, 9.616, 0.68], [0.0, 13.462, 0.68], [0.0, 1.923, 0.68], [0.0, 5.77, 0.68], [3.846, 9.616, 0.68], [3.846, 13.462, 0.68], [3.846, 1.923, 0.68], [3.846, 5.77, 0.68], [1.923, 5.77, 2.04], [1.923, 9.616, 2.04], [1.923, 13.462, 2.04], [1.923, 1.923, 2.04], [5.77, 5.77, 2.04], [5.77, 9.616, 2.04], [5.77, 13.462, 2.04], [5.77, 1.923, 2.04], [1.923, 7.693, 3.4], [1.923, 11.539, 3.4], [1.923, 15.386, 3.4], [1.923, 3.846, 3.4], [5.77, 7.693, 3.4], [5.77, 11.539, 3.4], [5.77, 15.386, 3.4], [5.77, 3.846, 3.4], [3.846, 3.846, 4.76], [3.846, 7.693, 4.76], [3.846, 11.539, 4.76], [3.846, 0.0, 4.76], [0.0, 3.846, 4.76], [0.0, 7.693, 4.76], [0.0, 11.539, 4.76], [0.0, 0.0, 4.76], [3.833, 5.771, 6.06], [3.855, 9.606, 6.174], [3.854, 13.461, 6.051], [3.833, 1.92, 6.218], [7.672, 5.764, 6.034], [7.71, 9.628, 6.185], [7.709, 13.466, 6.083], [-0.015, 1.927, 6.199], [1.886, 5.754, 7.335], [5.762, 13.45, 7.375], [5.767, 5.759, 7.355], [1.96, 13.446, 7.392], [5.779, 9.61, 7.578], [1.949, 9.619, 7.594], [1.889, 1.918, 7.636], [5.766, 1.93, 7.642], [5.791, 7.575, 8.814], [1.87, 3.99, 8.859], [1.872, 7.563, 8.798], [5.807, 11.632, 8.839], [5.715, 15.235, 8.878], [2.095, 11.636, 8.878], [1.87, 15.238, 8.887], [5.75, 4.001, 8.895], [3.828, 7.119, 10.028], [3.783, 4.612, 10.121], [0.092, 12.011, 10.074], [7.651, 14.512, 10.13], [7.671, 7.043, 10.19], [4.007, 12.195, 10.269], [-0.016, 4.517, 10.217], [3.745, 14.914, 10.305], [5.965, 0.809, 11.819], [3.682, 0.48, 11.749], [0.217, 9.392, 12.218], [2.098, 6.149, 12.228], [3.623, 2.782, 12.503], [5.434, 5.902, 12.358], [6.363, 12.757, 12.478], [2.087, 12.118, 12.392], [3.867, 9.098, 12.389], [1.375, 15.365, 12.645], [7.486, 3.31, 12.992], [2.015, 10.079, 13.553], [5.388, 3.916, 13.774], [3.774, 7.058, 13.731], [7.263, 1.144, 13.797], [0.747, 13.349, 13.845], [3.782, 5.097, 15.134], [2.138, 8.175, 15.062], [5.492, 2.095, 15.259], [0.559, 11.34, 15.141], [6.98, 14.586, 15.202], [5.395, 7.902, 15.374], [2.408, 14.063, 15.565], [1.047, 1.866, 15.702], [3.816, 10.974, 15.378], [7.059, 4.947, 15.648], [2.221, 12.106, 16.765], [3.767, 9.038, 16.685], [0.837, 15.256, 16.94], [7.028, 2.944, 16.938], [5.386, 5.949, 16.813], [5.378, 4.06, 18.284], [6.941, 0.999, 18.329], [3.785, 7.068, 18.078], [2.149, 10.146, 18.072], [0.665, 13.27, 18.222], [5.394, 9.852, 18.356], [7.04, 6.827, 18.496], [3.868, 12.909, 18.447], [2.452, 0.634, 18.625], [0.939, 3.757, 18.634], [2.297, 14.055, 19.923], [3.724, 10.964, 19.697], [0.901, 1.812, 20.035], [7.031, 4.871, 19.953], [5.408, 7.905, 19.699]]}}], "notes_on_the_results": {"notes": ["at electron barriers under 0.11 eV the Fermi level is inside r²SCAN's own conduction band, whose electrons may hold the barrier up", "in its cell the two crystals have mixed, so the interface isn't abrupt: the barrier there is that of the mixed layer found, and not of the contact's own crystal and face, and the interface energy includes the heat of that reaction, as far as this thin cell and short search let it go", "the search could add or remove atoms at the chemical potentials given, as if from a reservoir, and the interface energy includes what that gained; had the two crystals been their only source, with pure elements left over, the same cells would give 0.86 J/m², or less if those elements reacted in turn"]}, "run_times": ["structure search with the learned potential PET-MAD, 2 runs (207 to 208 atoms): 701 to 865 s each on 16 vCPUs (AMD EPYC).", "r²SCAN relaxation in our DFT code (208 atoms): 180 s on 16 vCPUs (AMD EPYC).", "r²SCAN single point in our DFT code (208 atoms): 614 s on 16 vCPUs (AMD EPYC)."]}